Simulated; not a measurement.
{"formula": "Na4CdU3N8", "space_group": "R-3m", "property": "refractive index and optical absorption", "method": {"name": "r²SCAN with spin–orbit coupling, by independent particles, with the shift that would give HSE06's gap without the coupling, and without excitons, local fields or phonons", "program": "dft", "known_error": "In our tests it missed 15 measured gaps of compounds of Tl, Pb or Bi by 0.4 eV on average, mostly too low, and eight refractive indices were 4% too high."}, "notes": ["Each transition is smeared by 0.1 eV, which limits how well an onset is placed.", "The remaining notes are on the crystal's structure and ground state.", "One of its competing phases is an azide, and r²SCAN makes azides too stable beside N₂. So an azide can seem stable though the real one would release energy by giving off N₂.", "In our tests against measurement, r²SCAN bound U₂N₃ too strongly, by 0.12 to 0.15 eV per atom, though it had UN's formation energy right.", "With spin–orbit coupling a gap in r²SCAN is usually too narrow, so it needn't be nearer the real one than the gap without."], "caution": "Some of these results are doubtful; see the notes after them.", "values": {"refractive_index_at_long_wavelengths": 2.57, "electronic_permittivity": 6.62, "refractive_index_at_589_nm": 2.9, "refractive_index_at_589_nm_by_polarisation": {"across c": 3.15, "along c": 2.32}, "birefringence_at_long_wavelengths": 0.555, "birefringence_at_589_nm": 0.821, "abbe_number": null, "onset_of_direct_absorption_at_1_per_μm_eV": 2.17, "onset_above_band_gap_eV": 0.1, "onset_of_direct_absorption_at_10_per_μm_eV": 3.04, "direct_absorption_at_589_nm_per_μm": 0, "efficiency_of_an_ideal_solar_cell_0.5_μm_thick_by_direct_absorption_percent": 18.3}, "structure": {"cell": {"a": 6.901, "c": 16.82}, "sites": [["Na", "3a", 0, 0, 0], ["Na", "9e", 0.5, 0, 0], ["Cd", "3b", 0, 0, 0.5], ["U", "9d", 0.5, 0, 0.5], ["N", "6c", 0, 0, 0.23], ["N", "18h", 0.1482, 0.8518, 0.1037]], "relaxed_in": "r²SCAN", "starting_structure": "a calculated one from the Alexandria database"}, "ground_state": {"method": "r²SCAN", "program": "dft", "energy_above_hull_meV_per_atom": 27, "magnetic_order": "none"}, "notes_on_the_results": {"notes": ["Every transition is moved up by 1.10 eV, which without the coupling would make the least direct gap 2.40 eV, as in HSE06. The coupling narrows r²SCAN's least direct gap by 0.27 eV, to 1.03 eV, which the shift makes 2.13 eV. It narrows r²SCAN's band gap by 0.21 eV, and the same change turns the 2.27 eV in HSE06 into 2.07 eV. The calculated cell is nearly 4 copies of a smaller one, whose bands it folds together, so the least direct gap here may be an indirect gap of that smaller cell.", "Some polarisation reaches 1 per μm at 2.15 eV, and at 2.31 eV all of them do, a spread of 0.15 eV. By axis, it is first reached at 2.15 eV across c and 2.31 eV along c.", "Up to 9 eV, the mean ε₂, smoothed by 0.1 eV, has peaks of 5.8 at 3.7 eV and 7.8 at 6.5 eV.", "The mean index rises by 0.1165 from 656 to 486 nm, for an Abbe number of 16.3, which doesn't count, since the crystal absorbs at or near those wavelengths.", "Sunlight (AM1.5G) offers 13.2 mA/cm² above the band gap of 2.07 eV, of which a film 500 nm thick on a mirror, with no reflection at its front, absorbs 11.3 by direct transitions. With only the radiative loss of a perfect absorber with that gap, a film's efficiency would be 18.3%. That is as uncertain as the absorption near the edge.", "Without the coupling, by the same functional and shift, absorption would reach 1 per μm at 2.43 eV, which is 0.16 eV above its band gap of 2.27 eV; the spread between polarisations would be 0.33 eV; the index at 589 nm would be 2.80; a film's efficiency would be 12.7%.", "With an empty 5f shell, the real absorption can begin far under HSE06's gap. UO₃'s begins about 1 eV under it (Wei et al., Chem. Sci. 16, 6744, 2025), and uranyl salts absorb from 2.5 eV (Skrodzki et al., Sci. Rep. 8, 11629, 2018), though our HSE06 gives UO₂F₂ a gap of 5.0 eV. The shift exceeds the unshifted direct gap with the coupling, so the strength of the absorption near the edge is uncertain. r²SCAN misplaces the f levels of uranium, so the transitions from or to them are unreliable.", "HSE06's own gap with the coupling is 1.93 eV, where this spectrum takes 2.07.", "The remaining notes are on the crystal's structure and ground state.", "At its size, the gap in r²SCAN is typically 20 to 40% too narrow, by our tests, and can be under half the real one."]}, "run_times": {"this_property": ["r²SCAN single point (16 atoms, 50 k-points): 9 s on 4 vCPUs (Intel Xeon).", "HSE06 single point (16 atoms, 4×4×4 k-mesh): 46 s on 16 vCPUs (Intel Xeon).", "r²SCAN+SOC single point with band energies (16 atoms, 50 k-points, with a search for the band edges over many further k-points): 12 s on 16 vCPUs (Intel Xeon).", "r²SCAN+SOC single point with independent-particle optics (16 atoms, 243 k-points, 6,561-point k-mesh for the optics, 172 empty bands): 80 min on 32 vCPUs (Intel Xeon).", "r²SCAN single point with independent-particle optics (16 atoms, 243 k-points, 6,561-point k-mesh for the optics, 155 bands): 1.8 min on 16 vCPUs (Intel Xeon).", "r²SCAN single point with independent-particle optics (16 atoms, 4×4×4 k-mesh, 155 bands, k·p interpolation between the k-points): 92 s on 4 vCPUs (Intel Xeon).", "Together these used 43 vCPU-hours."]}}